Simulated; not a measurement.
{"formula": "ZnBeSe2", "space_group": "I-42d", "property": "lattice thermal conductivity", "of": {"temperature_K": 600}, "method": {"name": "the phonons' Boltzmann equation with three-phonon, four-phonon and isotope scattering, and wave-like tunnelling between branches, on forces from r²SCAN", "program": "The DFT code, phono3py 4.13 and FourPhonon 1.3, with our own scripts for the force constants", "known_error": "In our test of r²SCAN near 300 K on 44 crystals that are bonded in three dimensions, it lay typically 13% above single crystals' measured values and 50% above polycrystals', and one in ten was off by a factor of 2."}, "notes": ["Zn and Be are ordered here on sites with like surroundings, over which a real sample may mix them at random. The conductivity is the ordered model's. Scattering by disorder is left out, so the disordered alloy's may be several times lower, above all where it mixes unlike masses.", "The conductivity is a mean over directions, for the perfect lattice as it is at 0 K, whether or not that survives to this temperature.", "The force constants were fitted to the forces in 140 randomly displaced supercells, with Born charges found by perturbation theory with r²SCAN.", "The strongest bonds set the cubic forces' share, which says little of a loosely held atom.", "The carriers' medians are weighted by the heat that each mode carries, and that of the free path needn't be the product of the other two. These medians follow whichever modes still carry the heat, so more scattering can raise them.", "Branches are counted from the lowest at each wavevector.", "The phonons' mesh has 1,210 wavevectors, and a listed mode's share of the heat is that of all its equivalent wavevectors together. The modes nearest Γ also stand for the longer waves that the mesh misses, so their shares, and those of the lowest frequencies, depend on the mesh.", "Tunnelling between branches is in the conductivity, and is left out of the shares of the heat and of the medians.", "The grains' walls are taken to scatter every phonon. The values by axis within one grain have the bulk crystal's tunnelling.", "Wavevectors q are in the reciprocal axes of the conventional cell.", "The remaining notes are on the crystal's structure and ground state.", "The gap in r²SCAN is typically 20 to 30% too narrow, by our tests."], "values": {"conductivity_W_per_m_K": 7.9, "conductivity_by_axis_W_per_m_K": {"a": 7.9, "b": 7.9, "c": 8.0}, "isotopically_pure_conductivity_W_per_m_K": 8.2, "conductivity_in_100_nm_grains_W_per_m_K": 4.4, "conductivity_by_axis_within_one_100_nm_grain_W_per_m_K": {"a": 4.5, "b": 4.5, "c": 4.2}, "frequency_below_which_heat_is_carried_in_100_nm_grains_cm-1": {"50%": 65, "90%": 167}, "percent_of_heat_by_the_lowest_three_branches_in_100_nm_grains": 67, "lattice_thermal_diffusivity_mm2_per_s": 3.9, "isochoric_heat_capacity_MJ_per_m3_K": 2.02, "heat_carriers": {"median_free_path_nm": 70, "median_speed_km_per_s": 2.6, "median_lifetime_ps": 26, "percent_of_heat_capacity_that_carries_half_the_heat": 0.91}, "frequency_below_which_heat_is_carried_cm-1": {"50%": 50, "90%": 145}, "percent_of_heat_by_frequency_cm-1": {"0 to 20": 9, "20 to 40": 27, "40 to 60": 24, "60 to 80": 19, "80 to 100": 5, "100 to 120": 2, "120 to 140": 3, "140 to 160": 4, "160 to 180": 3, "over 180": 4}, "percent_of_heat_by_branch": {"1": 33, "2": 23, "3": 24, "4": 1, "5": 3, "6": 1, "7 to 24": 14}, "modes_that_carry_the_most_heat": [{"branch": 3, "at": "q = (1/11, 0, 0)", "equivalent_wavevectors": 4, "frequency_cm-1": 26, "speed_km_per_s": 4.7, "lifetime_ps": 140, "percent_of_heat": 6.1}, {"branch": 3, "at": "q = (0, 0, 1/5)", "equivalent_wavevectors": 2, "frequency_cm-1": 29, "speed_km_per_s": 4.5, "lifetime_ps": 150, "percent_of_heat": 3.5}, {"branch": 3, "at": "q = (1/11, 0, 1/5)", "equivalent_wavevectors": 8, "frequency_cm-1": 43, "speed_km_per_s": 4.9, "lifetime_ps": 36, "percent_of_heat": 3.1}, {"branch": 1, "at": "q = (1/11, 0, 1/5)", "equivalent_wavevectors": 8, "frequency_cm-1": 20, "speed_km_per_s": 2.3, "lifetime_ps": 160, "percent_of_heat": 3.1}, {"branch": 2, "at": "q = (1/11, 0, 0)", "equivalent_wavevectors": 4, "frequency_cm-1": 18, "speed_km_per_s": 3.1, "lifetime_ps": 120, "percent_of_heat": 2.2}, {"branch": 1, "at": "q = (1/11, 0, 0)", "equivalent_wavevectors": 4, "frequency_cm-1": 17, "speed_km_per_s": 3.1, "lifetime_ps": 110, "percent_of_heat": 2.2}, {"branch": 2, "at": "q = (1/11, 1/11, 1/5)", "equivalent_wavevectors": 8, "frequency_cm-1": 27, "speed_km_per_s": 2.6, "lifetime_ps": 93, "percent_of_heat": 2.0}, {"branch": 1, "at": "q = (1/11, 1/11, 0)", "equivalent_wavevectors": 4, "frequency_cm-1": 19, "speed_km_per_s": 2.4, "lifetime_ps": 180, "percent_of_heat": 1.8}], "heat_capacity_weighted_anharmonic_linewidth_percent_of_frequency": 1.5, "cubic_forces_at_classical_thermal_displacements_percent_of_harmonic": 26, "four_phonon_percent_of_heat_carrying_phonons_scattering": 15, "tunnelling_percent_of_conductivity": 2}, "structure": {"cell": {"a": 5.434, "c": 10.711}, "sites": [["Zn", "4a", 0, 0, 0], ["Be", "4b", 0, 0, 0.5], ["Se", "8d", 0.2815, 0.25, 0.125]], "relaxed_in": "r²SCAN", "starting_structure": "a calculated one, made by putting other elements into a structure from the Materials Project or the Crystallography Open Database and relaxing it with the learned potential PET-OMat"}, "ground_state": {"method": "r²SCAN", "program": "dft", "energy_above_hull_meV_per_atom": 10, "magnetic_order": "none"}, "notes_on_the_results": {"notes": ["The conductivity would be 21% higher without four-phonon scattering, and 1% lower in the relaxation-time approximation.", "Our own correction for the longest sound waves, which phono3py's mesh samples poorly, gives 13% of the conductivity.", "Tunnelling isn't calculated again for the mean values without four-phonon scattering, with one isotope of each element and in grains, but is held at 0.19 W/(m K).", "By the fitted force constants, the lowest optical mode at Γ is 91 cm⁻¹, moving the atoms mostly perpendicular to c, with 54% of its kinetic energy on Zn and 45% on Se; and the lowest mode of the waves that double the cell, at q = (1/2, 1/2, 0), is 69 cm⁻¹, with 50% of its kinetic energy on Se and 49% on Zn.", "A separate calculation of its harmonic spectrum, by frozen waves, found no imaginary mode at its own wavevectors."]}, "run_times": {"this_property": ["Drawing of randomly displaced supercells: 1 s on 4 vCPUs (AMD EPYC).", "r²SCAN single point, 70 runs: from 8 s (40 atoms, 9 k-points) to 22 s (40 atoms, 24 k-points) on 16 vCPUs, summing to 14 min.", "r²SCAN single point, 74 runs: from 15 s (24 atoms, 18 k-points) to 31 s (32 atoms, 12 k-points) on 4 vCPUs (AMD EPYC), summing to 27 min.", "r²SCAN DFPT permittivity and Born charges with their ground state (8 atoms, 75 k-points, further k-points of its own for the field's response): 22 s on 4 vCPUs (AMD EPYC).", "phono3py and FourPhonon, phonon Boltzmann transport with three-phonon scattering and randomly sampled four-phonon processes, after a fit of force constants to given forces (8 atoms, 1,210 three-phonon q-points): 3.0 min on 16 vCPUs (AMD EPYC).", "Together these used 6.4 vCPU-hours."]}}